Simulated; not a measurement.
{"formula": "MnV2TeO7", "space_group": "P-1", "property": "electric field gradients and quadrupole couplings", "method": {"name": "r²SCAN+U (U = 1.7 eV on Mn and 1 eV on V)", "program": "dft", "known_error": "In our tests on 74 crystals, none a known magnet or with a U, 83 quadrupole couplings lay typically 10% from the measured ones, but small ones can be far off, and in four salts with nearly degenerate d orbitals Fe's Mössbauer splittings were mostly 1.6 to 3 times too large."}, "notes": ["The gradients are for atoms at rest. Vzz is the tensor's principal value of largest size. A coupling is the size of eQVzz/h, for the isotope's tabulated quadrupole moment Q (Stone, IAEA, INDC(NDS)-0833, 2021). A site's number counts its element's sites in the structure's order.", "Spin–orbit coupling is left out, which can move the gradients at and beside Te. In our tests it moved some heavy elements' by next to nothing, and Bi's in Bi₂Se₃ by over half.", "The gradients are those of the magnetic state, whose order, uneven filling of the orbitals or slight distortion can give a site a gradient or an asymmetry that the structure's symmetry forbids. Where it makes a site's atoms differ, the largest is given. An NQR line leaves out the hyperfine field of that order, which would split it.", "The remaining notes are on the crystal's structure and ground state.", "In our tests on oxides, the gap in r²SCAN with a U missed measured ones by 0.5 eV on average, and was about as often too wide as too narrow.", "r²SCAN+U can choose the wrong magnetic order, or give one to a crystal that really has none."], "caution": "Some of these results are doubtful; see the notes after them.", "values": {"sites": {"Mn": {"Vzz_1e21_V_per_m2": -0.97, "asymmetry": 0.54, "isotope": "55Mn", "quadrupole_coupling_size_MHz": 7.77, "highest_NQR_line_MHz": 2.22}, "V1": {"Vzz_1e21_V_per_m2": 6.83, "asymmetry": 0.08, "Vzz_axis": "towards a neighbouring O", "isotope": "51V", "quadrupole_coupling_size_MHz": 8.59, "highest_NQR_line_MHz": 1.84}, "V2": {"Vzz_1e21_V_per_m2": 3.41, "asymmetry": 0.9, "Vzz_axis": "towards a neighbouring O", "isotope": "51V", "quadrupole_coupling_size_MHz": 4.29, "highest_NQR_line_MHz": 0.839}, "Te": {"Vzz_1e21_V_per_m2": -48.1, "asymmetry": 0.2}, "O1": {"Vzz_1e21_V_per_m2": 1.47, "asymmetry": 0.6, "isotope": "17O", "quadrupole_coupling_size_MHz": 0.907, "highest_NQR_line_MHz": 0.256}, "O2": {"Vzz_1e21_V_per_m2": 8.12, "asymmetry": 0.56, "isotope": "17O", "quadrupole_coupling_size_MHz": 5.03, "highest_NQR_line_MHz": 1.43}, "O3": {"Vzz_1e21_V_per_m2": -3.38, "asymmetry": 0.35, "isotope": "17O", "quadrupole_coupling_size_MHz": 2.09, "highest_NQR_line_MHz": 0.613}, "O4": {"Vzz_1e21_V_per_m2": -2.51, "asymmetry": 0.79, "isotope": "17O", "quadrupole_coupling_size_MHz": 1.56, "highest_NQR_line_MHz": 0.426}, "O5": {"Vzz_1e21_V_per_m2": 11.5, "asymmetry": 0.39, "isotope": "17O", "quadrupole_coupling_size_MHz": 7.1, "highest_NQR_line_MHz": 2.07}, "O6": {"Vzz_1e21_V_per_m2": -2.15, "asymmetry": 0.72, "isotope": "17O", "quadrupole_coupling_size_MHz": 1.33, "highest_NQR_line_MHz": 0.369}, "O7": {"Vzz_1e21_V_per_m2": 8.86, "asymmetry": 0.51, "isotope": "17O", "quadrupole_coupling_size_MHz": 5.48, "highest_NQR_line_MHz": 1.57}}}, "structure": {"cell": {"a": 6.71, "b": 6.906, "c": 7.843, "alpha": 94.22, "beta": 113.66, "gamma": 114.83}, "sites": [["Mn", "2i", 0.0573, 0.4322, 0.3213], ["V", "2i", 0.0081, 0.0671, 0.8268], ["V", "2i", 0.4737, 0.6129, 0.8306], ["Te", "2i", 0.4452, 0.8088, 0.2143], ["O", "2i", 0.0529, 0.1317, 0.3474], ["O", "2i", 0.1542, 0.7568, 0.2463], ["O", "2i", 0.2345, 0.0911, 0.0852], ["O", "2i", 0.2509, 0.595, 0.6173], ["O", "2i", 0.2888, 0.7251, 0.9417], ["O", "2i", 0.3224, 0.3181, 0.8667], ["O", "2i", 0.3538, 0.5147, 0.2457]], "relaxed_in": "r²SCAN+U (U = 1.7 eV on Mn and 1 eV on V)", "starting_structure": "a measured one from the Crystallography Open Database"}, "ground_state": {"method": "r²SCAN+U", "program": "dft", "energy_above_hull_meV_per_atom": 0, "magnetic_order": "ferromagnetic"}, "notes_on_the_results": {"notes": ["By Löwdin's projections, V1's d orbitals hold 3.25 electrons, and dxy + dx²−y² − (dxz + dyz)/2 − dz² is +0.37, with z along the axis of Vzz; V2's d orbitals hold 3.20 electrons, and dxy + dx²−y² − (dxz + dyz)/2 − dz² is +0.41, with z along the axis of Vzz. These counts move charge from anions to cations, so they compare only between sites with like neighbours, and to about 0.03 electron. A positive imbalance makes Vzz more positive, but uneven p orbitals, which aren't counted, often outweigh it.", "Where the asymmetry is near 1, Vzz's sign and axis say little.", "The remaining notes are on the crystal's structure and ground state.", "The electrons with a U may settle in several states, and this is the lowest that a search found in this cell."]}, "run_times": {"this_property": ["r²SCAN+U single point with electric field gradients (22 atoms, 192 k-points, spin-polarised): 91 s on 16 vCPUs (AMD EPYC).", "r²SCAN+U single point (22 atoms, 192 k-points, spin-polarised): 92 s on 16 vCPUs (AMD EPYC).", "Together these used 49 vCPU-minutes."]}}